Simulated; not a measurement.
{"formula": "Ca2Ni3RuGe4", "space_group": "P-4m2", "property": "relaxed structure and formation energy", "method": {"name": "r²SCAN", "program": "dft", "known_error": "On alloys and other crystals with few anions or none in our tests, it missed measured formation enthalpies by 0.05 eV per atom and volumes by 1.5% on average. Its competing phases and elements may have used any of our builds. Put on one zero, their energies agreed within 0.13 meV per atom in nine of ten, but about one magnetic run in fifty ended in another state."}, "notes": ["A learned potential took the relaxation's first steps, and DFT finished it. No distortion of lower symmetry was looked for, except any that an order of spins or orbitals brings, so the crystal may be unstable against one.", "The hull is built from a list of measured and predicted phases of these elements, in the same method. Most of those were relaxed by a learned potential and then loosely by DFT, which in a few left the potential's cell as it was.", "In our tests the cohesive energies of 22 transition metals missed by 0.4 eV per atom on average, and a compound carries its elements' errors in proportion.", "The states at the Fermi level are averaged over about 0.1 eV.", "A label such as Ni1 counts that element's sites, in the structure's order.", "The formation energy is relative to fcc Ca, ferromagnetic fcc Ni, hcp Ru and diamond Ge.", "Our list of phases has no other structure of this formula, so none was compared."], "structure": {"cell": {"a": 4.052, "c": 9.998}, "sites": [["Ca", "2g", 0, 0.5, 0.2554], ["Ni", "1a", 0, 0, 0], ["Ni", "2g", 0, 0.5, 0.6265], ["Ru", "1b", 0.5, 0.5, 0], ["Ge", "1c", 0.5, 0.5, 0.5], ["Ge", "1d", 0, 0, 0.5], ["Ge", "2g", 0, 0.5, 0.8673]], "relaxed_in": "r²SCAN", "before_relaxation": {"source": "a calculated one from the Alexandria database", "space_group": "P-4m2", "cell": {"a": 4.086, "c": 10.119}, "sites": [["Ca", "2g", 0, 0.5, 0.2556], ["Ni", "1a", 0, 0, 0], ["Ni", "2g", 0, 0.5, 0.6281], ["Ru", "1b", 0.5, 0.5, 0], ["Ge", "1c", 0.5, 0.5, 0.5], ["Ge", "1d", 0, 0, 0.5], ["Ge", "2g", 0, 0.5, 0.8669]]}}, "values": {"formation_energy_eV_per_atom": -0.551, "energy_above_hull_meV_per_atom": 14, "cohesive_energy_eV_per_atom": 4.54, "band_gap_eV": 0.0, "states_at_fermi_level_per_eV_per_atom": 0.4, "unenhanced_sommerfeld_coefficient_mJ_per_K2_per_mol_of_atoms": 0.94, "density_g_per_cm3": 6.55, "volume_Å3_per_atom": 16.41, "magnetic_order": "none", "dimensions_of_bonding": 3, "is_polar": false, "nearest_neighbours_Å": {"Ni–Ge": 2.39, "Ru–Ge": 2.42, "Ca–Ni": 3.1}, "neighbours": {"Ca": "6 Ni (4 at 3.10 and 2 at 3.26 Å), 8 Ge (4 at 3.12 and 4 at 3.18 Å) and 2 Ru at 3.26 Å", "Ni1": "4 Ge at 2.42 Å, 4 Ru at 2.87 Å and 4 Ca at 3.26 Å", "Ni2": "5 Ge (4 at 2.39 and 1 at 2.41 Å) and 4 Ca at 3.10 Å", "Ru": "4 Ge at 2.42 Å, 4 Ni at 2.87 Å and 4 Ca at 3.26 Å", "Ge1 and Ge2": "4 Ni at 2.39 Å, 4 Ge at 2.87 Å and 4 Ca at 3.18 Å [distorted cuboctahedron]", "Ge3": "3 Ni (1 at 2.41 and 2 at 2.42 Å), 2 Ru at 2.42 Å and 4 Ca at 3.12 Å"}, "shortest_distances_of_other_pairs_Å": {"Ni–Ni": 3.82}, "lowest_mixture_of_other_formulas": [{"formula": "CaNi2Ge2", "space_group": "I4/mmm", "share_of_atoms": 0.5, "formation_energy_eV_per_atom": -0.557, "structure_is_from": "the Materials Project"}, {"formula": "CaNiRuGe2", "space_group": "I-4m2", "share_of_atoms": 0.5, "formation_energy_eV_per_atom": -0.571, "structure_is_from": "Alexandria"}], "energy_above_that_mixture_meV_per_atom": 14}, "notes_on_the_results": {"notes": ["No lower state came from starting with parallel or opposed spins."]}, "run_times": {"relaxation_and_ground_state": ["The learned potential PET-OMat, first guess at the structure, which DFT may not use (10 atoms): 13 s on 4 vCPUs (AMD EPYC).", "r²SCAN single point, 10 runs: from 12 s (10 atoms, 216 k-points, light settings) to 60 s (20 atoms, 98 k-points, spin-polarised, light settings) on 4 vCPUs (AMD EPYC), summing to 4.6 min.", "r²SCAN single point, 2 runs (20 atoms, 108 k-points, spin-polarised, light settings): 28 to 30 s each on 16 vCPUs (AMD EPYC).", "r²SCAN relaxation (10 atoms, 256 k-points, 5 steps): 12 s on 16 vCPUs (AMD EPYC).", "r²SCAN single point with band energies (10 atoms, 256 k-points, bands at 148 k-points): 19 s on 16 vCPUs (AMD EPYC).", "Together these used 43 vCPU-minutes."]}}